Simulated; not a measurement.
{"formula": "Y3Sb2As", "space_group": "P-3m1", "property": "Mössbauer parameters", "of": {"nucleus": "121Sb"}, "method": {"name": "r²SCAN+rVV10", "program": "dft", "known_error": "In our tests its isomer shifts missed 16 measured ones by 0.5 mm/s on average, and its quadrupole couplings missed 83 measured ones of various elements, three of them Sb's, by 10% in the median."}, "notes": ["The parameters are for atoms at rest. Velocities are for the γ ray of 37.13 keV. The coupling is eQVzz, for the ground level's tabulated quadrupole moment Q of −543 mb (Stone, IAEA, INDC(NDS)-0833, 2021).", "The isomer shift is against InSb, from the density at the nucleus by a straight line that is fitted to the measured shifts of 16 sites. In our tests that line put InSb itself at +0.47 mm/s, and not at zero. How well it ranks similar crystals hasn't been tested.", "Spin–orbit coupling is left out, which can move the gradients at and beside Sb. In our tests it moved some heavy elements' by next to nothing, and Bi's in Bi₂Se₃ by over half."], "values": {"sites": {"Sb": {"isomer_shift_mm_per_s": 1.45, "quadrupole_coupling_mm_per_s": -0.02, "Vzz_1e21_V_per_m2": 0.042, "asymmetry": 0, "Vzz_axis": "along c"}}}, "structure": {"cell": {"a": 4.267, "c": 10.558}, "sites": [["Y", "1a", 0, 0, 0], ["Y", "2d", "1/3", "2/3", 0.3475], ["Sb", "2d", "1/3", "2/3", 0.8272], ["As", "1b", 0, 0, 0.5]], "relaxed_in": "r²SCAN+rVV10", "starting_structure": "a calculated one from the Open Quantum Materials Database"}, "ground_state": {"method": "r²SCAN+rVV10", "program": "dft", "energy_above_hull_meV_per_atom": 19, "magnetic_order": "none"}, "notes_on_the_results": {"notes": ["By Löwdin's projections, Sb's valence shell holds 1.52 s and 4.00 p electrons, of which the p orbital along the axis of Vzz holds 1.34 electrons, and the two across it 1.33 each on average. These counts move charge from anions to cations, so they compare only between sites with like neighbours, and to about 0.03 electron. In our tests an imbalance of under 0.2 electron followed the gradient poorly. In a few test crystals an s electron was worth about −19 mm/s of shift, and a p electron +1."]}, "run_times": {"this_property": ["r²SCAN+rVV10 single point with electric field gradients, 2 runs (6 atoms): 7 s (1,125 k-points) and 8 s (2,888 k-points) on 16 vCPUs (AMD EPYC).", "r²SCAN+rVV10 single point (6 atoms, 576 k-points): 17 s on 4 vCPUs (AMD EPYC).", "Together these used 5.1 vCPU-minutes."]}}